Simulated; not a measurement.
{"material": "amorphous Hf₅₅Al₄₀Zr₅ oxide", "family": "amorphous high-κ oxides", "design": {"base": "Hf", "second": "Zr", "second_percent": 5, "third": "Al", "third_percent": 40, "fourth": null, "fourth_percent": 0, "nitrogen": 0}, "nominal_atomic_percent": {"Al": 14.29, "Hf": 19.64, "O": 64.29, "Zr": 1.79}, "method": "One cell of this glass, which learned potentials quenched from the melt and DFT then relaxed. One cell's values scatter about the glass's. Springs kept the hot anions from pairing. So fast a quench leaves more disorder than a real glass has, and the composition may really crystallise or unmix. VASP then calculated the cells in r²SCAN+rVV10 at one k-point, without spin. A cell counts as relaxed if no force is over 0.15 eV/Å. A learned potential proposes how the ions follow a strain or a field, and directions in which it slides are pinned. That can leave one cell's modulus a fifth too high. The moduli are Voigt's averages, an upper bound. Neighbours are counted within 1.32 times the cation's usual distance to its three nearest anions, and their means are over the cations. The mean bond length averages each kind of bond's median. The formation energy is from the elements' crystals and molecules, whose runs had their own cutoff and k-meshes, with no correction. The electrons' responses are plain r²SCAN's. The spectrum is of independent electrons on a finer mesh, with the empty bands raised by HSE06's shift. Tauc's line is fitted where α is 30,000 to 200,000 per cm, and no gap is given where it ends well below the cells' lowest transitions. The index is at 633 nm, from ε∞ in a finite field, with that spectrum's dispersion.", "check_against_measurements": {"summary": "Against measurements on dense films and bulk glasses of oxides and oxynitrides, this method's mean error, and its root-mean-square error in a change, were: density 1% low and 5% (45 cases); Young's modulus 18% low and 21% (29 cases); index 1% high and 3% (34 cases); dielectric constant κ 3% low and 37% (76 cases); Tauc gap 13% low and 23% (31 cases, and 1 with no value). Over amorphous materials of all sorts, they were 1% high and 2% for 50 bond lengths, and 1% high and 13% for 53 coordination numbers. No formation energy or thermal conductivity was compared.", "properties": {"density": {"bar": "met", "least_change_taken_as_resolved": "12%"}, "Young's modulus": {"bar": "missed, with an error in a change of 21% (23% among films), against a bar of 11% and 64% for predicting no change", "least_change_taken_as_resolved": "26%"}, "refractive index": {"bar": "missed, with an error in a change of 4.1% among films, against a bar of 3.5% and 19% for predicting no change", "least_change_taken_as_resolved": "7%"}, "dielectric constant κ": {"bar": "missed, with an error in a change of 37% (45% among films), against a bar of 15% and 90% for predicting no change", "least_change_taken_as_resolved": "57%"}, "Tauc gap": {"bar": "missed, with an error in a change of 23%, against a bar of 9% and 39% for predicting no change", "least_change_taken_as_resolved": "26%"}, "mean bond length": {"bar": "missed, with an error in a change of 2.7% among films, against a bar of 2% and 22% for predicting no change", "least_change_taken_as_resolved": "4%"}, "mean coordination number": {"bar": "missed, with an error in a change of 13% (15% among films), against a bar of 10% and 69% for predicting no change", "least_change_taken_as_resolved": "17%"}}}, "atoms_in_the_cell": {"Al": 14, "Hf": 20, "O": 65, "Zr": 2}, "density_g_per_cm3": 7.117, "youngs_modulus_gpa": 154.8, "mean_coordination": 5.611, "mean_bond_length_angstrom": 2.006, "formation_energy_ev_per_atom": -3.52, "static_dielectric_constant": 13.537, "refractive_index": 1.956, "tauc_gap_ev": 5.573, "bulk_modulus_gpa": 145.412, "shear_modulus_gpa": 58.522, "electronic_dielectric_constant": 3.73, "hse06_gap_between_levels_at_gamma_ev": 5.236, "failures": [], "structure_from_the_learned_potential": {"cubic_cell_side_angstrom": 10.644, "positions_angstrom": {"Al": [[6.731, 2.541, 7.677], [8.504, 0.532, 7.328], [6.588, 4.832, 5.28], [9.965, 0.732, 4.772], [2.358, 6.407, 5.305], [4.885, 4.745, 3.391], [1.458, 7.558, 7.6], [7.531, 4.903, 2.505], [8.188, 7.597, 0.955], [2.707, 9.737, 3.674], [9.326, 3.408, 4.477], [2.172, 4.044, 3.283], [3.216, 1.389, 4.707], [1.889, 6.431, 10.504]], "Hf": [[10.479, 5.799, 2.735], [6.813, 6.488, 8.514], [4.315, 4.914, 7.07], [9.562, 5.768, 6.339], [9.264, 3.74, 8.839], [4.157, 8.754, 6.229], [2.08, 0.237, 7.927], [6.552, 1.348, 4.593], [4.511, 5.202, 0.381], [1.916, 0.123, 0.618], [10.451, 8.72, 5.579], [7.329, 8.173, 4.199], [1.456, 3.133, 6.448], [3.018, 7.301, 2.373], [5.673, 9.869, 1.791], [10.406, 9.403, 2.538], [9.721, 8.844, 9.362], [6.578, 2.697, 0.001], [4.07, 1.896, 1.894], [5.987, 10.044, 8.749]], "O": [[4.193, 8.902, 2.712], [6.17, 1.466, 9.019], [5.059, 5.663, 9.124], [10.599, 0.629, 1.618], [7.09, 3.847, 8.953], [1.701, 9.164, 6.883], [8.734, 6.102, 1.696], [8.708, 5.626, 8.188], [8.272, 10.116, 8.701], [3.3, 3.444, 7.979], [2.875, 0.94, 9.585], [6.305, 5.811, 6.761], [2.597, 4.845, 10.346], [8.618, 2.61, 0.088], [3.906, 0.081, 0.992], [6.519, 10.289, 3.678], [4.706, 6.124, 2.296], [0.768, 6.847, 6.068], [9.808, 10.592, 6.368], [6.057, 1.373, 1.543], [1.937, 2.128, 0.928], [10.631, 2.346, 5.157], [1.071, 7.18, 9.232], [1.14, 6.606, 1.416], [4.668, 5.243, 5.022], [5.744, 8.238, 5.252], [8.578, 2.23, 7.703], [9.604, 8.678, 0.849], [1.766, 9.164, 2.064], [0.984, 2.017, 8.208], [9.061, 9.707, 4.066], [7.195, 6.126, 3.878], [0.77, 10.038, 9.634], [6.878, 0.751, 6.546], [8.732, 7.541, 5.589], [3.225, 7.028, 6.991], [2.431, 2.992, 4.578], [2.49, 1.344, 6.336], [3.687, 3.887, 2.395], [8.087, 7.504, 9.866], [8.492, 1.74, 4.265], [6.089, 8.244, 7.905], [6.484, 4.559, 1.025], [3.451, 7.1, 0.383], [6.426, 3.854, 3.636], [8.269, 4.29, 5.64], [2.665, 0.812, 3.053], [4.754, 1.884, 3.905], [0.788, 4.006, 2.273], [10.541, 7.652, 3.603], [6.048, 9.448, 10.547], [7.098, 8.311, 2.113], [4.121, 10.041, 7.832], [9.01, 3.815, 2.691], [2.181, 5.773, 3.627], [10.614, 4.291, 7.353], [10.381, 4.95, 4.59], [0.204, 3.629, 10.173], [4.484, 3.087, 0.088], [2.74, 8.024, 4.533], [5.79, 3.324, 6.406], [10.131, 8.161, 7.596], [2.436, 4.89, 6.216], [3.751, 10.313, 5.028], [0.78, 10.201, 4.323]], "Zr": [[10.314, 2.656, 1.242], [2.249, 2.948, 9.632]]}}, "structure_relaxed_by_dft": {"cubic_cell_side_angstrom": 10.645, "positions_angstrom": {"Al": [[6.742, 2.52, 7.774], [8.543, 0.442, 7.383], [6.398, 4.41, 5.475], [9.887, 0.715, 4.736], [2.255, 6.433, 5.381], [4.731, 4.894, 3.521], [1.339, 7.653, 7.672], [7.572, 4.936, 2.386], [8.197, 7.481, 0.877], [2.756, 9.814, 3.715], [9.213, 3.384, 4.452], [2.099, 4.108, 3.215], [3.318, 1.505, 4.698], [1.804, 6.431, 10.607]], "Hf": [[10.234, 5.884, 2.767], [6.795, 6.513, 8.502], [4.12, 5.159, 7.286], [9.47, 5.773, 6.25], [9.235, 3.757, 8.814], [4.294, 8.702, 6.163], [2.196, 0.272, 7.872], [6.466, 1.071, 4.817], [4.484, 5.247, 0.486], [1.934, 0.179, 0.61], [10.473, 8.765, 5.593], [7.424, 8.19, 4.096], [1.336, 3.129, 6.313], [2.957, 7.358, 2.44], [5.659, 9.829, 1.723], [10.456, 9.425, 2.527], [9.769, 8.868, 9.446], [6.564, 2.696, 0.011], [4.126, 1.945, 1.903], [6.027, 10.018, 8.65]], "O": [[4.172, 8.951, 2.727], [6.146, 1.429, 9.035], [5.056, 5.823, 9.255], [10.598, 0.658, 1.613], [7.047, 3.847, 8.94], [1.705, 9.212, 6.884], [8.824, 5.861, 1.215], [8.671, 5.65, 8.13], [8.336, 10.136, 8.829], [3.582, 3.482, 8.094], [2.903, 0.971, 9.582], [6.183, 5.488, 6.901], [2.58, 4.884, 10.349], [8.605, 2.656, 0.063], [3.905, 0.136, 1.018], [6.542, 10.142, 3.62], [4.694, 6.228, 2.382], [0.695, 6.877, 6.128], [9.844, 10.633, 6.358], [6.08, 1.339, 1.49], [1.942, 2.186, 0.928], [10.575, 2.329, 5.001], [1.016, 7.2, 9.309], [1.082, 6.642, 1.533], [4.573, 4.941, 5.248], [5.751, 7.933, 5.054], [8.529, 2.161, 7.721], [9.607, 8.587, 0.908], [1.793, 9.234, 2.073], [1.102, 2.072, 8.12], [9.085, 9.752, 4.032], [8.139, 6.326, 3.483], [0.813, 10.064, 9.658], [6.917, 0.214, 6.647], [8.704, 7.653, 5.677], [3.184, 7.084, 7.022], [2.41, 3.062, 4.52], [2.578, 1.43, 6.294], [3.673, 3.962, 2.388], [8.035, 7.572, 9.788], [8.317, 1.7, 4.438], [6.001, 8.188, 7.716], [6.438, 4.564, 1.002], [3.375, 7.107, 0.468], [6.395, 4.35, 3.647], [8.187, 4.325, 5.586], [2.737, 0.876, 3.105], [4.887, 1.962, 3.891], [0.695, 4.134, 2.233], [10.607, 7.698, 3.662], [5.939, 9.402, 10.454], [7.064, 8.229, 1.99], [4.163, 10.054, 7.762], [8.917, 3.718, 2.686], [2.333, 5.779, 3.731], [10.467, 4.213, 7.252], [10.389, 4.898, 4.582], [0.212, 3.606, 10.085], [4.48, 3.115, 0.124], [2.753, 8.077, 4.613], [6.089, 2.767, 6.184], [10.178, 8.289, 7.649], [2.273, 4.923, 6.375], [3.952, 10.372, 5.038], [0.809, 10.224, 4.322]], "Zr": [[10.318, 2.709, 1.204], [2.315, 2.976, 9.607]]}}, "run_times": ["melt and quench on the learned potential PET-MAD-S 1.6 (with VASP's single points, to correct its pressure), 6 runs (98 to 101 atoms): 6,598 to 7,350 s each on 4 vCPUs (AMD EPYC).", "r²SCAN+rVV10 relaxation in VASP, 6 runs (98 to 101 atoms): 212 to 1,112 s each on 16 vCPUs (AMD EPYC, Intel Xeon).", "r²SCAN response to a field in VASP, 4 runs (98 to 101 atoms): 732 to 1,184 s each on 16 vCPUs (AMD EPYC, Intel Xeon).", "r²SCAN+rVV10 force constants in VASP, 4 runs (98 to 101 atoms): 589 to 832 s each on 16 vCPUs (AMD EPYC, Intel Xeon).", "r²SCAN+rVV10 elastic constants in VASP, 6 runs (98 to 101 atoms): 759 to 1,332 s each on 16 vCPUs (AMD EPYC, Intel Xeon).", "HSE06 levels in VASP, 4 runs (98 to 101 atoms): 172 to 254 s each on 16 vCPUs (AMD EPYC, Intel Xeon).", "r²SCAN optical spectrum in VASP, 4 runs (98 to 101 atoms): 576 to 1,096 s each on 16 vCPUs (AMD EPYC, Intel Xeon)."]}